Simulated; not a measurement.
{"material": "amorphous As₄₀Ge₁₀Te₅₀", "nominal_atomic_percent": {"As": 40.0, "Ge": 10.0, "Te": 50.0}, "how_its_cells_were_made": "A learned potential (a NEP) cooled 6 melts of about 100 atoms (starting temperature 1200 K) at 0.7 K/ps, under 0.3 GPa, and another, PET-MAD, annealed them. VASP, in r²SCAN+rVV10 without spin, then relaxed each glass's atoms and volume at 0 K. The melts were cooled under a load, which was chosen to bring six trial glasses near their measured densities. So fast a quench leaves more disorder than a real glass has, and the composition may really crystallise or unmix.", "cell": "Number 2 of 6. One cell's values scatter about the glass's.", "atoms_in_the_cell": {"As": 40, "Ge": 10, "Te": 50}, "structure": {"method": "A learned potential's quench, last relaxed in r²SCAN+rVV10 by our DFT code.", "cubic_cell_side_angstrom": 14.663, "positions_angstrom": {"As": [[6.15, 7.96, 1.41], [5.0, 3.02, 11.93], [5.82, 12.13, 10.94], [2.38, 1.41, 13.58], [14.2, 9.01, 6.4], [10.69, 13.31, 2.77], [10.89, 3.45, 12.24], [8.04, 5.63, 11.34], [5.65, 5.43, 11.79], [2.75, 1.52, 2.67], [14.18, 11.07, 9.71], [2.95, 10.51, 7.66], [6.76, 11.38, 3.85], [4.7, 5.65, 9.54], [7.13, 0.99, 9.09], [11.95, 0.45, 14.51], [8.7, 3.28, 11.09], [6.38, 5.89, 6.16], [0.97, 1.95, 6.08], [8.96, 10.52, 1.45], [10.76, 5.55, 13.66], [7.89, 7.9, 5.72], [8.05, 11.86, 9.84], [9.52, 0.87, 5.77], [9.44, 12.84, 0.66], [13.01, 9.96, 11.63], [8.36, 5.96, 13.73], [8.65, 13.85, 4.1], [11.46, 11.95, 14.16], [7.2, 2.12, 12.65], [1.3, 14.13, 8.7], [0.73, 1.26, 0.73], [3.98, 4.19, 0.38], [12.62, 9.86, 8.2], [5.14, 11.77, 0.17], [8.96, 13.98, 9.11], [11.11, 0.98, 2.11], [11.06, 12.36, 11.73], [0.09, 12.61, 13.04], [4.18, 1.68, 0.64]], "Ge": [[7.35, 11.02, 7.64], [0.34, 2.96, 8.28], [4.69, 7.97, 12.23], [6.85, 10.02, 0.26], [9.43, 6.9, 7.41], [0.15, 8.8, 12.94], [5.62, 12.99, 2.29], [12.59, 3.47, 4.94], [14.03, 13.93, 0.34], [11.59, 7.12, 4.3]], "Te": [[13.2, 13.93, 11.33], [12.43, 2.3, 8.31], [13.53, 2.55, 14.06], [2.37, 7.49, 4.47], [7.42, 3.66, 0.07], [3.88, 7.84, 0.12], [12.8, 9.45, 4.24], [6.5, 4.65, 3.84], [7.11, 0.5, 2.41], [9.12, 7.15, 3.48], [0.41, 5.54, 5.11], [11.65, 4.54, 9.95], [1.54, 10.87, 1.49], [12.49, 7.71, 10.34], [2.46, 9.93, 12.07], [12.78, 5.32, 2.72], [0.08, 8.63, 0.82], [11.5, 12.07, 7.37], [7.01, 9.32, 12.44], [11.93, 6.42, 6.79], [6.67, 13.19, 13.21], [3.62, 8.07, 6.83], [3.25, 13.58, 3.2], [2.3, 4.6, 2.39], [1.03, 11.21, 6.08], [9.46, 10.76, 6.04], [9.33, 8.48, 9.51], [6.64, 8.66, 8.58], [14.09, 6.37, 12.33], [8.06, 4.74, 7.82], [4.68, 3.05, 9.29], [4.95, 14.22, 9.55], [1.2, 1.53, 10.28], [5.49, 12.08, 6.07], [14.01, 0.02, 6.79], [7.01, 1.29, 6.46], [10.47, 4.4, 1.33], [1.47, 4.69, 14.25], [1.44, 9.14, 9.54], [9.91, 3.22, 4.68], [2.98, 0.43, 6.86], [2.5, 13.54, 12.75], [10.64, 9.44, 14.37], [4.15, 3.29, 4.48], [9.63, 14.59, 11.58], [14.0, 12.32, 2.37], [5.19, 9.25, 3.5], [2.34, 5.74, 10.8], [1.13, 5.46, 8.26], [13.29, 1.26, 3.52]]}}, "density": {"method": "The volume that VASP's r²SCAN+rVV10 gave after the learned potential's quench.", "known_error": "It was about 4% under the measured density in 32 chalcogenide glasses and films.", "g_per_cm3": 5.32}, "thermal_conductivity": {"method": "Calculated by the harmonic theory of Allen and Feldman, in r²SCAN+rVV10 without spin, by our plane-wave PAW DFT code. That relaxed the cell's atoms again at its volume, to 0.003 eV/Å, and found its force constants by perturbation theory, at 300 eV and Γ. They were interpolated to 4×4×4 wavevectors, with the long-ranged forces of the Born charges. A mode's diffusivity sums its couplings to the others by the heat flux, and we gave that sum's delta function a Gaussian's standard deviation of 0.33 meV, which is four spacings of the lower half of the modes. The modes have Bose–Einstein statistics, and the structure is frozen at every temperature. Anharmonicity, the long free paths of sound waves, any electrons' heat and a film's interfaces are left out.", "known_error": "It usually reads low, and it failed its check on changes. For about 35 chalcogenide glasses and films at room temperature, it gave a median of about 0.75 of the measured value, and 0.6 to 1.15 for eight in ten. Most bulk selenides read about 0.7, as did Ge₂Sb₂Te₅, the best-measured film, while one laboratory's films and two Te-rich glasses mostly read high. It followed the changes among bulk Ge–Ga–Se glasses, but among like tellurides it did worse than assuming none. Other temperatures are unchecked, and many such glasses soften or crystallise below 600 K.", "at_300_k_w_per_m_k": 0.128, "along_x_y_and_z_at_300_k_w_per_m_k": [0.131, 0.123, 0.131], "by_temperature_w_per_m_k": {"100 K": 0.12, "150 K": 0.125, "200 K": 0.127, "250 K": 0.128, "300 K": 0.128, "400 K": 0.129, "500 K": 0.129, "600 K": 0.129}}, "dielectric_response": {"method": "Perturbation theory in r²SCAN+rVV10 by our DFT code, on one shifted k-point, with the ions' part from the harmonic modes at Γ. One soft mode can dominate that part in a cell.", "known_error": "These weren't checked against measurements, and defect levels in a quenched cell's gap can inflate them. In 99 chalcogenide cells the electronic constant was a median 6% above that of a method in VASP, and the static one 9%. In this cell, the program warned that the k-points may be too few for this response.", "electronic_dielectric_constant": 16.6, "static_dielectric_constant": 27.0, "mean_born_charges_e": {"As": 0.41, "Ge": 1.94, "Te": -0.72}}, "run_times": ["r²SCAN+rVV10 relaxation, perturbation theory with a field and Allen–Feldman sums in our DFT code (100 atoms): 1,092 s on 16 vCPUs (AMD EPYC)."]}